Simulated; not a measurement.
{"formula": "CaTa2O6", "space_group": "Pnma", "property": "the electronic and static permittivities, Born charges and optical vibrations at Γ", "method": {"name": "the dielectric response, starting from the crystal as relaxed in r²SCAN0", "program": "our DFT code", "run_in": "r²SCAN0", "by_quantity": ["birefringence: r²SCAN0, of the electrons alone, at long wavelengths; in size", "refractive index: r²SCAN0, of the electrons alone, at long wavelengths"], "in_general": "Perturbation theory gives the electronic permittivity and, except in most magnets, the Born charges. Where it can't take the ground state's functional, another stands in. Harmonic vibrations give the ions' part. Against measurements, r²SCAN's electronic permittivity was typically 5% off (HSE06's 2%), at worst 31% high or 66% low, and the top frequency 3%. Across 120 crystals, r²SCAN's static permittivity was typically 4% off below 20, and 21% above. Our DFT code gives the electrons' response and force constants. A repeat uses VASP. Our own scripts take slopes where runs give only forces or Berry phases, impose symmetry and sum rules, find the modes, and apply Gonze and Lee's formulas.", "caveats": ["Our DFT code calculated the response to a field and the vibrations at Γ by perturbation theory in r²SCAN0, for the relaxed crystal. The force constants come from a coarser k-mesh than usual, and are corrected by the change that r²SCAN shows between the two. The field's k-mesh was a little too coarse. So the response is corrected by two thirds of the change that r²SCAN shows from that mesh to a converged one, since HSE06's electronic permittivity changed by about that share in our tests."]}, "structure": {"cell": {"a": 11.039, "b": 7.471, "c": 5.348}, "sites": [["Ca", "4c", 0.0413, 0.25, 0.0413], ["Ta", "8d", 0.1411, 0.5053, 0.5383], ["O", "4c", 0.1445, 0.25, 0.4477], ["O", "4c", 0.3777, 0.25, 0.1607], ["O", "8d", 0.0236, 0.5399, 0.2721], ["O", "8d", 0.2127, 0.0603, 0.8688]], "relaxed_in": "r²SCAN0", "starting_structure": "a measured one from the Crystallography Open Database"}, "values": {"electronic_permittivity": 4.07, "static_permittivity": 36.2, "refractive_index": 2.018, "birefringence": 0.139, "lowest_optical_vibration_at_Γ_in_cm⁻¹": 50, "highest_vibration_at_Γ_without_the_longitudinal_shift_in_cm⁻¹": 941, "highest_vibration_at_Γ_with_the_longitudinal_shift_in_cm⁻¹": 941}, "notes_on_the_results": {"notes": ["Our DFT code calculated the response to a field and the vibrations at Γ by perturbation theory in r²SCAN0, for the relaxed crystal. The force constants come from a coarser k-mesh than usual, and are corrected by the change that r²SCAN shows between the two. The field's k-mesh was a little too coarse. So the response is corrected by two thirds of the change that r²SCAN shows from that mesh to a converged one, since HSE06's electronic permittivity changed by about that share in our tests. Uncorrected, its mean is 4.03.", "Electronic permittivity ε∞, with the ions held: 4.17 along a, 4.30 along b and 3.74 along c, with a mean of 4.07. Well below the gap and above the vibrations, the mean gives a refractive index of 2.018, and the birefringence is 0.139.", "Born charges in e, as means over directions: Ca +2.57 (principal values +2.25, +2.38 and +3.07), Ta +6.82 (principal values +5.43, +7.30 and +7.74), O1 −2.87 (principal values −5.73, −1.60 and −1.28), O2 −2.85 (principal values −5.46, −1.75 and −1.34), O3 −2.52 (principal values −3.67, −2.23 and −1.67), O4 −2.72 (principal values −5.18, −1.77 and −1.21).", "Static permittivity, with the ions free and the cell held: 38.1 along a, 55.8 along b and 14.7 along c, with a mean of 36.2. Of the 32.1 that the ions add to the mean, 10.2 comes from the vibration at 132 cm⁻¹ (kinetic energy 61% Ta, 29% O and 10% Ca), 5.14 from that at 217 cm⁻¹ (70% O and 25% Ca) and 4.92 from that at 214 cm⁻¹ (59% O and 38% Ca). The lowest vibration that adds 0.1 or more is at 113 cm⁻¹ (64% Ta, 22% O and 14% Ca), and adds 3.36. The polar vibrations' mean frequency, weighted by what each adds and taken over inverse squares, is 166 cm⁻¹.", "Optical vibrations at Γ, without the longitudinal shift, run from 50 to 941 cm⁻¹, and number 105. The lowest one's kinetic energy is 93% Ta, and the highest one's 99% O. With the field that a long polar wave brings, the polar vibrations reach 928 cm⁻¹ at most, so the highest frequency is still the 941 of one that isn't polar."]}, "run_times": {"this_calculation": ["Our DFT code, r²SCAN0 DFPT Γ-point phonons with their ground state (36 atoms, 12 k-points): 59 min on 32 vCPUs (Intel Xeon).", "Our DFT code, r²SCAN DFPT Γ-point phonons with their ground state, 2 runs (36 atoms): 9.6 min (12 k-points) and 17 min (24 k-points) on 16 vCPUs (Intel Xeon).", "Our DFT code, r²SCAN0 single point (36 atoms, 8 k-points): 1.7 min on 16 vCPUs (Intel Xeon).", "Our DFT code, r²SCAN0 DFPT permittivity and Born charges with their ground state (36 atoms, 8 k-points): 11 min on 16 vCPUs (Intel Xeon).", "Our DFT code, r²SCAN DFPT permittivity and Born charges with their ground state, 2 runs (36 atoms): 2.8 min (8 k-points) and 5.9 min (24 k-points, 128-point k-mesh for the field's response in a reduced basis) on 16 vCPUs (AMD EPYC).", "Together these used 44 vCPU-hours."]}}